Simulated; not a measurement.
{"material": "amorphous SiO₂/largely crystalline HfO₂ with an oxide layer of 75% Mo and 25% P", "family": "dipole layers between amorphous silica and largely crystalline hafnia", "design": {"dopant": "Mo", "codopant": "P", "share": 25}, "added_cations_1e14_per_cm2": {"Mo": 5.44, "P": 1.81}, "method": "Learned potentials made this structure. NEP89 quenched the two films, and PET-MAD relaxed them, and then, with every mass set to 25 u, melted the middle of the stack at 5000 K, held it at 3200 K for 4.5 ps, cooled it to 1400 K in 9 ps and then to 100 K, and relaxed it. r²SCAN at 500 eV (PAW, Γ point, dipole correction) then relaxed it for up to 12 steps, towards 0.12 eV/Å. Atoms tagged 0 stayed where the potentials put them, and those tagged 2 moved as one body. The undoped stacks' and crystalline oxides' values were calculated beforehand in the DFT code, with the same PAW files. A threshold shift is the vacuum step of a blank, which is the same stack with a layer of HfO₂, less this stack's. In trials with P alone, no chain of bonds joined the silica to the hafnia in 3 of 16 cells. The shift of such a cell is that of two separate faces with the oxide between them, and not of a bonded gate stack.", "check_against_measurements": "This method missed its check: for six elements, differences between mean shifts were 0.32 V off, where 0.25 was allowed and predicting no change gives 0.44. That supports a large change's direction, and not its size. The other quantities are unchecked. No measured shift was compared for Mo. No measured shift was compared for P.", "limits": "There is no silicon channel, gate metal or fixed charge, and the layer was put at the interface by hand. The potentials have no explicit long-range electrostatics. PET-MAD's energies favour large dipoles more than r²SCAN's do, so it probably exaggerates differences between layers. The slab's free faces can set its gap. The melt's height is fixed by an assumed volume for each oxide, which the added thickness mostly repeats.", "note": "This is one small glass. Its step scatters from glass to glass by 0.6 to 1.2 V, depending on the layer, so only the mean of many is a prediction. A state's shares are as the DFT code divides it among the atoms, and another division would give other shares.", "zero_of_the_shifts": "The blank only adds HfO₂ to HfO₂, which should shift nothing, yet its vacuum step lies 0.26 ± 0.05 V from that of the stack with no layer, for an unknown cause. So the zero of these shifts is unsure by about that much, and those from the blank were mostly more negative than the measured ones. This layer's mean shift is negative from the blank and positive from the stack with no layer, so the calculation doesn't show which way it moves a threshold.", "r2SCAN": {"vacuum_step_hafnia_less_silica_eV": 0.154, "slab_gap_eV": 1.655, "highest_filled_state_shares": {"Si": 0.0, "O": 0.95, "Hf": 0.05, "Mo": 0.0, "P": 0.0}, "lowest_empty_state_shares": {"Si": 0.01, "O": 0.38, "Hf": 0.01, "Mo": 0.6, "P": 0.0}, "threshold_shift_V": -2.02, "largest_force_left_eV_per_angstrom": 0.112, "dopants": {"Mo": {"effective_coordination_number": 3.98, "oxygen_bond_angstrom": 1.801, "share_of_its_oxygens_on_Si": 0.2, "share_of_its_oxygens_on_Hf": 0.36}, "P": {"effective_coordination_number": 3.97, "oxygen_bond_angstrom": 1.532, "share_of_its_oxygens_on_Si": 0.25, "share_of_its_oxygens_on_Hf": 0.62}}, "Si_O_Si_bridges": 44, "oxygens_on_one_Si": 8, "O_O_bonds": 0}, "structure_from_the_learned_potentials": {"cell_angstrom": [10.5, 10.5, 31.0], "elements": "Si O O O O Si O Si O O O O O O O O Si O O O O Si Si O Si Si Si Si O O O O O O O O O Si O O O Si Si O O O Si O Si Si Si Si O O Si O O O O O O O Si Si O O Si Si O Si O O O O O O O Hf O O O O O O Hf Hf Hf Hf Hf Hf Hf O O Hf Hf Hf Hf Hf Hf Hf Hf Hf Hf O O O O O Hf O O O Hf O O Hf O O O O O O O O O O O O O Hf O O Hf O O O O O Hf O O O O O O O O O O O O O O O O Mo O O Mo O P O P O O Mo O O O Mo Mo O O Mo O", "tags": "0000011001100101111111111000100010000001101111100111010010010100111111102211121211121211122221211111122122122111212211122212221222112222111221121111111111111111111111111111111", "positions_angstrom": [[9.438, 1.567, 7.493], [3.667, 6.087, 7.652], [10.252, 8.343, 5.872], [7.912, 2.169, 7.646], [0.241, 3.894, 8.774], [10.481, 7.963, 12.252], [6.523, 1.113, 15.6], [0.986, 3.529, 7.4], [6.335, 0.138, 7.407], [6.601, 5.378, 11.52], [5.655, 0.074, 11.416], [3.45, 8.221, 9.175], [4.907, 9.695, 5.515], [1.474, 2.135, 10.854], [9.073, 8.654, 8.372], [0.497, 4.519, 13.725], [9.946, 5.064, 12.614], [5.923, 9.683, 13.883], [0.085, 4.946, 11.133], [2.423, 7.74, 14.443], [5.184, 3.914, 13.765], [6.316, 6.819, 10.854], [7.154, 0.009, 14.572], [9.777, 6.657, 12.873], [9.79, 4.766, 9.722], [6.342, 1.71, 7.762], [2.511, 9.424, 8.585], [1.383, 8.343, 6.076], [10.1, 9.207, 13.187], [2.467, 2.821, 7.523], [5.47, 8.047, 7.456], [5.261, 2.635, 6.946], [6.643, 2.658, 11.607], [9.355, 0.16, 6.712], [1.267, 4.969, 6.726], [10.402, 2.577, 6.637], [9.43, 6.233, 9.112], [3.481, 10.419, 5.927], [10.253, 1.352, 8.887], [1.712, 10.273, 9.725], [5.304, 6.488, 9.647], [2.72, 5.62, 6.406], [2.707, 2.509, 11.846], [8.379, 4.014, 10.078], [5.908, 1.755, 9.319], [5.82, 7.918, 11.919], [1.494, 1.225, 14.39], [7.583, 8.795, 6.127], [6.082, 9.27, 6.592], [5.595, 1.629, 10.883], [5.331, 9.352, 12.43], [9.036, 7.685, 9.615], [2.229, 6.995, 5.642], [10.003, 0.475, 11.285], [9.071, 9.065, 6.783], [2.196, 9.582, 5.357], [0.017, 1.244, 13.738], [1.453, 8.596, 7.682], [3.56, 4.339, 5.739], [7.577, 7.586, 10.235], [3.37, 10.364, 7.567], [10.058, 8.217, 10.732], [4.518, 7.212, 8.464], [3.714, 2.834, 6.426], [8.094, 0.427, 13.283], [8.58, 4.2, 12.68], [9.638, 0.233, 12.85], [7.5, 4.021, 11.463], [2.53, 1.735, 13.269], [0.62, 0.92, 10.176], [4.072, 2.058, 11.139], [3.457, 1.497, 5.496], [0.279, 9.812, 23.616], [3.784, 2.038, 23.825], [7.725, 6.21, 20.579], [6.295, 4.834, 16.782], [6.624, 7.5, 15.879], [7.282, 0.565, 25.205], [1.23, 0.784, 20.557], [7.278, 9.811, 23.618], [9.38, 0.828, 21.608], [5.383, 1.267, 18.015], [1.984, 3.206, 21.96], [5.53, 6.972, 25.636], [7.172, 4.507, 21.531], [3.782, 0.564, 25.204], [2.16, 8.852, 16.148], [0.342, 9.809, 21.572], [5.852, 7.333, 20.322], [2.03, 8.403, 24.101], [9.031, 3.156, 24.121], [9.029, 4.53, 25.59], [2.032, 1.715, 25.64], [4.275, 10.095, 18.278], [5.531, 8.402, 24.101], [9.108, 7.641, 20.122], [0.418, 0.445, 18.671], [7.567, 10.368, 21.386], [3.987, 9.763, 21.492], [3.622, 4.383, 21.368], [5.426, 1.933, 20.086], [7.28, 5.822, 25.215], [3.78, 5.822, 25.215], [5.424, 8.429, 22.009], [9.03, 6.971, 25.636], [5.529, 9.776, 25.568], [5.288, 5.694, 21.312], [2.028, 4.53, 25.59], [5.532, 3.154, 24.122], [10.334, 9.271, 19.655], [1.288, 2.176, 15.728], [0.483, 8.004, 16.638], [0.28, 5.821, 25.214], [0.776, 5.111, 16.678], [3.779, 4.562, 23.636], [0.281, 0.565, 25.204], [8.622, 7.536, 18.04], [2.21, 10.231, 17.715], [2.143, 8.928, 21.933], [0.28, 4.563, 23.634], [5.53, 4.53, 25.589], [7.281, 4.564, 23.635], [5.582, 3.233, 21.933], [0.281, 2.04, 23.825], [9.033, 9.775, 25.569], [2.029, 6.971, 25.634], [7.345, 8.748, 20.15], [3.781, 7.286, 23.819], [0.28, 7.285, 23.817], [9.031, 8.401, 24.101], [5.641, 0.568, 21.685], [8.856, 3.42, 21.898], [2.033, 3.154, 24.121], [9.032, 1.714, 25.643], [7.28, 7.285, 23.818], [7.283, 2.04, 23.826], [7.759, 2.412, 17.383], [4.021, 3.365, 19.82], [0.125, 2.603, 21.044], [5.534, 1.715, 25.643], [2.032, 9.777, 25.569], [9.391, 3.486, 15.601], [9.061, 8.729, 21.944], [3.776, 9.81, 23.616], [10.364, 2.24, 19.084], [0.104, 6.77, 21.282], [2.725, 4.089, 14.965], [4.363, 6.023, 15.311], [2.877, 4.078, 12.237], [1.619, 7.825, 12.11], [2.363, 5.84, 20.545], [5.494, 6.632, 18.402], [0.276, 4.479, 20.264], [3.691, 9.066, 12.648], [8.91, 4.944, 17.954], [3.763, 4.794, 13.785], [8.014, 9.805, 15.751], [4.35, 8.673, 19.728], [9.816, 6.653, 17.098], [6.3, 9.518, 17.752], [2.881, 7.784, 13.005], [4.024, 8.375, 16.811], [0.854, 5.868, 20.288], [1.971, 10.316, 14.912], [9.025, 0.193, 17.787], [7.304, 0.406, 17.298], [9.08, 6.319, 15.624], [7.232, 0.935, 19.695], [0.4, 6.574, 18.958], [7.408, 4.041, 17.879], [5.28, 6.859, 16.616], [3.822, 0.615, 19.953], [3.674, 6.522, 12.711], [0.511, 3.865, 15.469], [6.773, 3.738, 19.574]]}, "structure_after_r2SCAN": {"cell_angstrom": [10.5, 10.5, 31.0], "elements": "Si O O O O Si O Si O O O O O O O O Si O O O O Si Si O Si Si Si Si O O O O O O O O O Si O O O Si Si O O O Si O Si Si Si Si O O Si O O O O O O O Si Si O O Si Si O Si O O O O O O O Hf O O O O O O Hf Hf Hf Hf Hf Hf Hf O O Hf Hf Hf Hf Hf Hf Hf Hf Hf Hf O O O O O Hf O O O Hf O O Hf O O O O O O O O O O O O O Hf O O Hf O O O O O Hf O O O O O O O O O O O O O O O O Mo O O Mo O P O P O O Mo O O O Mo Mo O O Mo O", "tags": "0000011001100101111111111000100010000001101111100111010010010100111111102211121211121211122221211111122122122111212211122212221222112222111221121111111111111111111111111111111", "positions_angstrom": [[9.438, 1.567, 7.493], [3.667, 6.087, 7.652], [10.252, 8.343, 5.872], [7.912, 2.169, 7.646], [0.241, 3.894, 8.774], [10.562, 7.967, 12.233], [6.621, 1.118, 15.626], [0.986, 3.529, 7.4], [6.335, 0.138, 7.407], [6.634, 5.41, 11.525], [5.68, 0.121, 11.458], [3.45, 8.221, 9.175], [4.907, 9.695, 5.515], [1.512, 2.168, 10.835], [9.073, 8.654, 8.372], [0.562, 4.514, 13.71], [10.003, 5.07, 12.622], [6.015, 9.695, 13.91], [0.116, 4.941, 11.127], [2.51, 7.709, 14.441], [5.247, 3.871, 13.744], [6.351, 6.854, 10.863], [7.254, 0.022, 14.605], [9.855, 6.667, 12.859], [9.804, 4.773, 9.73], [6.342, 1.71, 7.762], [2.511, 9.424, 8.585], [1.383, 8.343, 6.076], [10.178, 9.212, 13.159], [2.467, 2.821, 7.523], [5.47, 8.047, 7.456], [5.261, 2.635, 6.946], [6.672, 2.688, 11.606], [9.355, 0.16, 6.712], [1.267, 4.969, 6.726], [10.402, 2.577, 6.637], [9.43, 6.233, 9.112], [3.481, 10.419, 5.927], [10.253, 1.352, 8.887], [1.729, 10.292, 9.715], [5.34, 6.527, 9.648], [2.72, 5.62, 6.406], [2.752, 2.556, 11.826], [8.398, 4.025, 10.092], [5.939, 1.746, 9.322], [5.873, 7.959, 11.925], [1.608, 1.221, 14.379], [7.583, 8.795, 6.127], [6.082, 9.27, 6.592], [5.625, 1.66, 10.89], [5.393, 9.385, 12.467], [9.076, 7.692, 9.622], [2.229, 6.995, 5.642], [10.047, 0.509, 11.292], [9.071, 9.065, 6.783], [2.196, 9.582, 5.357], [0.118, 1.227, 13.753], [1.453, 8.596, 7.682], [3.56, 4.339, 5.739], [7.63, 7.613, 10.272], [3.37, 10.364, 7.567], [10.14, 8.21, 10.705], [4.518, 7.212, 8.464], [3.714, 2.834, 6.426], [8.176, 0.444, 13.298], [8.618, 4.233, 12.688], [9.715, 0.243, 12.862], [7.531, 4.051, 11.482], [2.605, 1.752, 13.232], [0.648, 0.95, 10.175], [4.104, 2.111, 11.088], [3.457, 1.497, 5.496], [0.439, 9.87, 23.61], [3.943, 2.096, 23.818], [7.873, 6.235, 20.541], [6.406, 4.867, 16.78], [6.789, 7.518, 15.919], [7.442, 0.624, 25.199], [1.377, 0.824, 20.557], [7.437, 9.87, 23.612], [9.513, 0.855, 21.598], [5.517, 1.287, 18.005], [2.151, 3.249, 21.947], [5.689, 7.03, 25.63], [7.325, 4.553, 21.539], [3.941, 0.622, 25.197], [2.314, 8.871, 16.145], [0.498, 9.848, 21.575], [6.006, 7.379, 20.325], [2.19, 8.461, 24.094], [9.19, 3.214, 24.114], [9.188, 4.588, 25.584], [2.191, 1.774, 25.634], [4.411, 10.112, 18.271], [5.69, 8.46, 24.094], [9.265, 7.669, 20.122], [0.553, 0.48, 18.675], [7.714, 10.392, 21.393], [4.134, 9.797, 21.485], [3.781, 4.42, 21.363], [5.561, 1.957, 20.076], [7.439, 5.88, 25.209], [3.939, 5.881, 25.208], [5.586, 8.476, 21.998], [9.189, 7.029, 25.63], [5.688, 9.835, 25.561], [5.446, 5.738, 21.3], [2.188, 4.588, 25.583], [5.691, 3.212, 24.115], [10.492, 9.293, 19.652], [1.421, 2.184, 15.703], [0.68, 7.954, 16.632], [0.439, 5.88, 25.207], [0.894, 5.072, 16.698], [3.938, 4.62, 23.629], [0.441, 0.624, 25.198], [8.778, 7.577, 18.022], [2.353, 10.244, 17.687], [2.296, 8.97, 21.923], [0.439, 4.622, 23.628], [5.69, 4.589, 25.583], [7.44, 4.622, 23.628], [5.741, 3.276, 21.916], [0.44, 2.099, 23.819], [9.193, 9.833, 25.562], [2.189, 7.03, 25.628], [7.512, 8.78, 20.145], [3.94, 7.344, 23.813], [0.439, 7.343, 23.811], [9.19, 8.459, 24.095], [5.786, 0.607, 21.667], [9.011, 3.473, 21.874], [2.192, 3.213, 24.114], [9.191, 1.772, 25.636], [7.44, 7.343, 23.812], [7.442, 2.098, 23.82], [7.886, 2.434, 17.35], [4.178, 3.402, 19.81], [0.275, 2.64, 21.044], [5.693, 1.773, 25.637], [2.191, 9.835, 25.563], [9.494, 3.47, 15.614], [9.221, 8.754, 21.937], [3.935, 9.869, 23.61], [10.453, 2.249, 19.095], [0.252, 6.763, 21.268], [2.81, 4.127, 14.955], [4.541, 6.057, 15.214], [2.936, 4.116, 12.234], [1.7, 7.832, 12.102], [2.521, 5.871, 20.512], [5.636, 6.682, 18.387], [0.456, 4.484, 20.215], [3.756, 9.078, 12.672], [9.038, 4.962, 17.955], [3.867, 4.816, 13.787], [8.132, 9.814, 15.754], [4.496, 8.695, 19.72], [9.963, 6.658, 17.11], [6.436, 9.528, 17.786], [2.958, 7.779, 13.003], [4.172, 8.36, 16.772], [1.012, 5.879, 20.266], [2.115, 10.31, 14.871], [9.172, 0.21, 17.776], [7.431, 0.422, 17.338], [9.246, 6.301, 15.626], [7.375, 0.953, 19.669], [0.548, 6.584, 18.938], [7.542, 4.052, 17.861], [5.443, 6.834, 16.604], [3.958, 0.634, 19.931], [3.759, 6.532, 12.67], [0.612, 3.865, 15.465], [6.929, 3.766, 19.547]]}, "run_times": ["melt and quench of 2 cells with the learned potential PET-MAD, 64 runs (175 atoms): 2,249 to 5,786 s each on 4 vCPUs (AMD EPYC, Intel Xeon).", "r²SCAN relaxation, 127 runs (175 atoms): 171 to 1,363 s each on 16 vCPUs (AMD EPYC, Intel Xeon).", "HSE06 single point, 3 runs (175 atoms): 626 to 751 s each on 16 vCPUs (AMD EPYC).", "r²SCAN relaxation (175 atoms): 1,046 s on 16 vCPUs (Intel Xeon)."]}